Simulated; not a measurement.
{"formula": "Cs(NH3)2Te", "space_group": "C2/c", "property": "orbital make-up of the electronic states", "method": {"name": "r²SCAN+rVV10, with Löwdin's projections of the states", "program": "our DFT code", "known_error": "In our tests on 61 crystals, our DFT code and VASP agreed within 0.05 eV on a centre and 1 point on a share nine times in ten, but another choice of orbitals often changes a share by 10 to 60% of itself, and typically moves a centre by 0.1 eV, or by 0.3 for an early metal's d and 0.7 for a metal's p."}, "notes": ["Our DFT code projects the states on free atoms' orbitals, made orthogonal by Löwdin's method, and our own script averages over energy, so counts and shares are approximate.", "A shell's centre is the mean energy of the middle 80% of its filled states, over all its element's atoms, and its marks are the means around their 10% and 90% points. Its count includes its share of the bonds, so a formally empty shell has one too.", "What a shell has below the lowest energy that is counted, as in the 2s bands of N, O and F, is left out, so its count can be short.", "Energies are from the Fermi level, and states are counted down to −12 eV, or −17 for Cs 5p and Te 5s. A shell may have gaps between its marks, so its centre is a mean and needn't be a level. Weight in a distant band can pull a mark far out, and the centre too.", "Densities of states are of both spins, and are converged to about 5%, except beside narrow peaks and in dips. Those at the Fermi level are averaged over about 0.1 eV, so beside a steep edge they take in its tail.", "The empty d shell of Cs isn't projected on, though those of Ca, Sr and Ba are. So the other atoms' figures take in part of that weight, and can read up to about a fifth higher than they would beside one of those three.", "The rest of the states lies in shells that aren't named, such as most elements' outer s, or in no orbital, as between the atoms. Most metals' empty p shells aren't projected on, so their neighbours' counts and shares take in part of that weight.", "These states are calculated without spin–orbit coupling, which would split Cs 5p and Te 5p."], "caution": "The crystal's structure or ground state is in some doubt; see the notes after the results.", "values": {"filled_shells": {"Cs 5p": {"electrons_per_atom": 6.0, "centre_eV": -9.98, "lower_mark_eV": -10.3, "upper_mark_eV": -9.2}, "N 2p": {"electrons_per_atom": 4.4, "centre_eV": -7.12, "lower_mark_eV": -9.4, "upper_mark_eV": -4.1}, "H 1s": {"electrons_per_atom": 0.5, "centre_eV": -8.91, "lower_mark_eV": -9.7, "upper_mark_eV": -7.6}, "Te 5s": {"electrons_per_atom": 1.9, "centre_eV": -10.9, "lower_mark_eV": -12.2, "upper_mark_eV": -8.2}, "Te 5p": {"electrons_per_atom": 4.7, "centre_eV": -2.28, "lower_mark_eV": -4.7, "upper_mark_eV": -1.0}}, "states_at_the_fermi_level_per_eV_per_atom": 0.013, "mean_states_per_eV_per_atom_in_ranges_from_the_fermi_level": {"−1.5 to 0 eV": 0.085, "−0.3 to 0 eV": 0.022, "0 to 0.3 eV": 0.022, "0 to 1.5 eV": 0.032}, "shares_at_the_fermi_level_percent": {"Te 5p": 87, "Te 5s": 7, "N 2p": 1, "H 1s": 1, "the rest": 4}, "states_at_the_fermi_level_per_eV_per_atom_of_its_element": {"N 2p": 0.001, "H 1s": 0.0, "Te 5s": 0.01, "Te 5p": 0.11}}, "structure": {"cell": {"a": 10.355, "b": 9.842, "c": 5.842, "beta": 97.3}, "sites": [["Cs", "4e", 0, 0.1608, 0.25], ["N", "8f", 0.1834, 0.1105, 0.8198], ["H", "8f", 0.1489, 0.2073, 0.7896], ["H", "8f", 0.2322, 0.0831, 0.686], ["H", "8f", 0.2439, 0.3853, 0.0443], ["Te", "4e", 0, 0.5444, 0.25]], "relaxed_in": "r²SCAN+rVV10", "starting_structure": "a calculated one from the Alexandria database"}, "ground_state": {"method": "r²SCAN+rVV10", "program": "our DFT code", "energy_above_hull_meV_per_atom": 18, "magnetic_order": "none"}, "notes_on_the_results": {"notes": ["Within 1.5 eV of the Fermi level the density of states, per eV and atom and averaged over about 0.1 eV, is highest (0.19) at the lower end of that range. Within 1.5 eV of the Fermi level it is lowest (0.013) at the Fermi level.", "The remaining notes are on the crystal's structure and ground state.", "The ground state's bands, in r²SCAN+rVV10, touch or overlap only slightly, and that functional can close a real gap."]}, "run_times": {"this_property": ["Our DFT code, r²SCAN+rVV10 single point with density of states (20 atoms, 80 k-points, 1,200-point k-mesh for the density of states): 45 s on 16 vCPUs (Intel Xeon)."]}}